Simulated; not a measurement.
{"formula": "CeRh2Sn2", "space_group": "P4/nmm", "property": "magnetic moments under pressure", "method": {"name": "r²SCAN, from cells of slightly less and more volume with the shape and atoms relaxed, at 0 K", "program": "dft", "known_error": "In our tests of r²SCAN on three strongly magnetic metals, the net moment's fall with pressure was within 12% of the measured one in two of them, but three times too small in YFe₂, and in 29 crystals whose d ln m/d ln V was 1 or more, another meta-GGA found no magnetic order in half, and typically differed by a factor of two in the rest."}, "notes": ["The values leave out spin–orbit coupling.", "The remaining notes are on the crystal's structure and ground state.", "r²SCAN leaves the 4f electron of trivalent Ce at the Fermi level, which can make an insulator a metal. A partly filled 4f shell has several states in r²SCAN, and a calculation can end in one that is up to 0.1 eV per atom above the lowest.", "r²SCAN can give a metal moments that are too large, or that the real one lacks, and can choose the wrong order."], "caution": "Some of these results are doubtful; see the notes after them.", "structure": {"origin_choice": 2, "cell": {"a": 4.493, "c": 10.657}, "sites": [["Ce", "2c", 0.25, 0.25, 0.2499], ["Rh", "2a", 0.75, 0.25, 0], ["Rh", "2c", 0.25, 0.25, 0.6314], ["Sn", "2b", 0.75, 0.25, 0.5], ["Sn", "2c", 0.25, 0.25, 0.8721]], "relaxed_in": "r²SCAN", "starting_structure": "a calculated one from the Materials Project"}, "values": {"log_moment_slope_with_log_volume": null, "hydrostatic_bulk_modulus_GPa": 118}, "ground_state": {"method": "r²SCAN", "program": "dft", "energy_above_hull_meV_per_atom": 0, "magnetic_order": "antiferromagnetic", "kind_of_order_is_decided_in_this_method": false}, "notes_on_the_results": {"notes": ["With 2% less and more volume (steps of 0.02 in ln V), and the shape and atoms relaxed, in the same magnetic order, the pressure changes by +2.46 and −2.24 GPa, which is a bulk modulus of 118 GPa. Each 1% of volume changes a by 0.38% and c by 0.23%.", "The integral of the spin density's size, which is 0.23 μB per atom, changes by −1.34% when squeezed and by +1.25% when stretched, but some spins turn over, so no slope is given.", "Its elastic constants didn't settle whether the structure is mechanically stable, and these results are for it with its symmetry kept.", "The remaining notes are on the crystal's structure and ground state.", "The magnetic order is undecided, since the lowest states are too close to rank with confidence."]}, "run_times": {"this_property": ["r²SCAN relaxation in a fixed cell, with its SCF unconverged (20 atoms, 192 k-points, spin-polarised): 4.0 min on 16 vCPUs (AMD EPYC).", "r²SCAN relaxation in a fixed cell, 2 runs (20 atoms, 192 k-points, spin-polarised, 3 steps): 10 to 11 min each on 32 vCPUs (AMD EPYC).", "r²SCAN relaxation in a fixed cell, 5 runs (20 atoms, 192 k-points, spin-polarised): from 4.0 min to 5.2 min (both of those: 3 steps) on 16 vCPUs (AMD EPYC), summing to 22 min.", "Together these used 18 vCPU-hours."]}}